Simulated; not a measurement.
{"formula": "CdP4", "space_group": "P2_1/c", "property": "relaxed structure and ground state", "method": {"name": "rev-vdW-DF2", "program": "VASP 6.6.1", "in_general": "The crystal is relaxed with density functional theory in VASP, a plane-wave PAW code, using rev-vdW-DF2, a nonlocal van der Waals functional, with spin. DFT starts from a learned potential's guess (PET-MAD or PET-OMat) where that lies near the starting structure, and from the starting structure too where the guess goes far. A few collinear magnetic orders are tried wherever a moment survives, and the relaxation keeps the starting symmetry unless such an order lowers it. All this is at 0 K, for perfectly ordered crystals, without zero-point energy, spin–orbit coupling or a Hubbard U. VASP gives the energies, forces and stresses, and our own optimiser moves the atoms and the cell, with the stress corrected for the finite cutoff."}, "values": {"volume_Å3_per_atom": 20.63, "density_g_per_cm3": 3.8, "formation_energy_eV_per_atom": -0.081, "band_gap_eV": 0.32, "least_direct_gap_eV": 0.48, "magnetic_order": "none"}, "structure": {"cell": {"a": 5.278, "b": 5.167, "c": 7.668, "beta": 99.42}, "sites": [["Cd", "2a", 0, 0, 0], ["P", "4e", 0.2594, 0.2097, 0.7525], ["P", "4e", 0.3965, 0.6056, 0.0987]], "relaxed_in": "rev-vdW-DF2", "starting_structure": "a measured one from the Crystallography Open Database", "before_relaxation": {"space_group": "P2_1/c", "cell": {"a": 5.27, "b": 5.19, "c": 7.66, "beta": 99.47}, "sites": [["Cd", "2a", 0, 0, 0], ["P", "4e", 0.259, 0.205, 0.75], ["P", "4e", 0.398, 0.603, 0.097]]}}, "measured": ["Measured at an unlisted temperature: a = 5.270 Å, b = 5.190 Å, c = 7.660 Å and β = 99.47° (Krebs et al., Zeitschrift für anorganische und allgemeine Chemie 285, 15, 1956; COD 1537549). The relaxed volume is 0.2% smaller. In the measured cell, the relaxed fractional coordinates put every atom within 0.04 Å of its measured place."], "notes_on_the_results": {"notes": ["Relaxed CdP₄: space group P2_1/c, 10 atoms in the primitive cell, 20.63 Å³ per atom, 3.80 g/cm³", "Neighbours: Cd has 6 P (2 at 2.65, 2 at 2.74 and 2 at 2.93 Å) [CdP₆ octahedron, uneven bonds, angles 87 to 93°]. P1 has 2 P at 2.20 Å (106° apart) and 2 Cd at 2.65 and 2.74 Å. P2 has 3 P (2 at 2.20 and 1 at 2.28 Å) and 1 Cd at 2.93 Å.", "Formation energy: −0.081 eV per atom, from hcp Cd (space group P6_3/mmc) and black P (space group Cmce; measured enthalpies usually start from red P or else from white P, which lies higher).", "Magnetism: no moments survive from a start with parallel spins.", "Band gap (rev-vdW-DF2): 0.32 eV, indirect, from Γ to a point near k = (0.11, 0, −0.19). At their nearest, the two edges' k-points lie 0.19 Å⁻¹ apart. The least direct gap is 0.48 eV, at a point near k = (0.04, 0, −0.01). Here k is in the reciprocal axes of the conventional cell."]}, "run_times": {"this_calculation": ["VASP, rev-vdW-DF2 single point, 3 runs (10 atoms): from 27 s (24 k-points, spin-polarised, light settings) to 79 s (128 k-points) on 16 vCPUs, summing to 2.4 min.", "The learned potential PET-OMat, finite-difference Hessian to precondition DFT's relaxation (10 atoms): 13 s on 4 vCPUs (AMD EPYC).", "VASP, rev-vdW-DF2 relaxation (10 atoms, 48 k-points, 5 steps): 1.7 min on 16 vCPUs (AMD EPYC).", "VASP, rev-vdW-DF2 single point with band energies (10 atoms, 96 k-points, bands at 247 k-points): 2.8 min on 16 vCPUs (Intel Xeon).", "Together these used 1.9 vCPU-hours."]}}